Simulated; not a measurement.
{"material": "amorphous SiO₂/largely crystalline HfO₂ with an oxide layer of 75% V and 25% Lu", "family": "dipole layers between amorphous silica and largely crystalline hafnia", "design": {"dopant": "Lu", "codopant": "V", "share": 75}, "added_cations_1e14_per_cm2": {"Lu": 1.81, "V": 5.44}, "method": "Learned potentials made this structure. NEP89 quenched the two films, and PET-MAD relaxed them, and then, with every mass set to 25 u, melted the middle of the stack at 5000 K, held it at 3200 K for 4.5 ps, cooled it to 1400 K in 9 ps and then to 100 K, and relaxed it. r²SCAN at 500 eV (PAW, Γ point, dipole correction) then relaxed it for up to 12 steps, towards 0.12 eV/Å. Atoms tagged 0 stayed where the potentials put them, and those tagged 2 moved as one body. The undoped stacks' and crystalline oxides' values were calculated beforehand in the DFT code, with the same PAW files. A threshold shift is the vacuum step of a blank, which is the same stack with a layer of HfO₂, less this stack's.", "check_against_measurements": "This method missed its check: for six elements, differences between mean shifts were 0.32 V off, where 0.25 was allowed and predicting no change gives 0.44. That supports a large change's direction, and not its size. The other quantities are unchecked. No measured shift was compared for Lu. No measured shift was compared for V.", "limits": "There is no silicon channel, gate metal or fixed charge, and the layer was put at the interface by hand. The potentials have no explicit long-range electrostatics. PET-MAD's energies favour large dipoles more than r²SCAN's do, so it probably exaggerates differences between layers. The slab's free faces can set its gap. The melt's height is fixed by an assumed volume for each oxide, which the added thickness mostly repeats.", "note": "This is one small glass. Its step scatters from glass to glass by 0.6 to 1.2 V, depending on the layer, so only the mean of many is a prediction. A state's shares are as the DFT code divides it among the atoms, and another division would give other shares.", "zero_of_the_shifts": "The blank only adds HfO₂ to HfO₂, which should shift nothing, yet its vacuum step lies 0.26 ± 0.05 V from that of the stack with no layer, for an unknown cause. So the zero of these shifts is unsure by about that much, and those from the blank were mostly more negative than the measured ones. This layer's mean shift is negative from the blank and positive from the stack with no layer, so the calculation doesn't show which way it moves a threshold.", "threshold_shift_of_all_cells_V": {"mean": -0.112, "standard_error": 0.066, "cells": 127, "mean_from_the_stack_with_no_layer": 0.15}, "r2SCAN": {"vacuum_step_hafnia_less_silica_eV": -1.776, "slab_gap_eV": 2.112, "highest_filled_state_shares": {"O": 0.9, "Si": 0.04, "Hf": 0.0, "Lu": 0.06, "V": 0.0}, "lowest_empty_state_shares": {"O": 0.27, "Si": 0.01, "Hf": 0.0, "Lu": 0.0, "V": 0.71}, "threshold_shift_V": -0.079, "largest_force_left_eV_per_angstrom": 0.33, "dopants": {"Lu": {"effective_coordination_number": 4.93, "oxygen_bond_angstrom": 2.158, "share_of_its_oxygens_on_Si": 0.5, "share_of_its_oxygens_on_Hf": 0.25}, "V": {"effective_coordination_number": 3.92, "oxygen_bond_angstrom": 1.723, "share_of_its_oxygens_on_Si": 0.38, "share_of_its_oxygens_on_Hf": 0.29}}, "Si_O_Si_bridges": 40, "oxygens_on_one_Si": 16, "O_O_bonds": 0}, "structure_from_the_learned_potentials": {"cell_angstrom": [10.5, 10.5, 30.0], "elements": "O O O O O O O O O O Si O O Si O Si O Si Si Si O O Si O Si Si O O O O O O O O O Si Si Si Si O O O O Si Si Si Si O O O O O O Si O Si Si Si O Si Si O O O Si O O O O O O O Hf O O Hf O O O Hf Hf O Hf O Hf Hf Hf Hf O Hf O O Hf O O O Hf Hf Hf O O O O O O O O O O O O Hf Hf O Hf Hf O O O Hf O O Hf O O O O O Hf O O O O O O Hf O O Hf O O O O Hf O Lu O V V O O O Lu O O O O V O V O V V O O O O O O O", "tags": "00000010100110011001011100111000000101111111001101010010101110101011111111121122221111221121212211222221111222121122121111112121212212212211222211111111111111111111111111", "positions_angstrom": [[5.554, 1.892, 6.301], [6.562, 4.452, 5.793], [10.26, 9.547, 7.738], [0.335, 1.472, 8.857], [4.855, 10.169, 7.666], [3.696, 0.195, 5.325], [9.042, 0.414, 13.074], [0.95, 10.071, 5.412], [0.829, 6.404, 14.166], [6.982, 8.707, 7.766], [5.445, 3.518, 6.595], [4.109, 3.174, 13.958], [4.63, 2.973, 11.406], [2.313, 3.588, 6.229], [0.058, 5.784, 8.004], [4.77, 6.578, 9.845], [3.451, 5.161, 12.246], [0.138, 5.9, 6.39], [1.889, 1.726, 8.461], [2.308, 6.71, 14.867], [4.656, 7.613, 8.571], [1.508, 5.996, 10.436], [4.53, 4.013, 12.675], [7.692, 3.666, 9.886], [2.177, 0.62, 5.785], [10.296, 10.442, 9.067], [2.977, 5.349, 15.304], [7.92, 8.927, 14.336], [8.786, 2.779, 12.127], [8.821, 9.131, 5.708], [3.919, 3.954, 6.137], [5.776, 3.847, 8.185], [0.394, 7.495, 6.04], [2.238, 0.575, 7.393], [6.264, 9.827, 5.525], [7.529, 10.205, 10.309], [7.304, 8.705, 6.153], [3.187, 2.153, 11.079], [0.11, 5.832, 9.64], [10.319, 9.607, 15.06], [8.224, 8.936, 11.022], [6.223, 5.853, 9.959], [4.41, 7.436, 11.192], [2.678, 4.963, 10.804], [7.601, 5.665, 6.235], [6.919, 4.729, 8.989], [8.79, 3.942, 11.034], [6.486, 6.78, 19.167], [7.612, 5.646, 7.858], [3.751, 5.343, 9.643], [9.173, 5.46, 5.789], [4.856, 9.487, 12.91], [2.057, 3.175, 7.776], [10.387, 9.056, 6.196], [0.272, 9.563, 10.341], [5.102, 0.3, 6.181], [8.35, 4.208, 18.512], [5.566, 8.991, 8.531], [10.08, 4.394, 10.191], [9.359, 9.499, 13.771], [7.881, 1.481, 12.64], [7.103, 7.134, 5.698], [5.97, 4.704, 13.022], [1.957, 2.213, 5.362], [9.766, 8.479, 11.077], [1.336, 4.87, 5.879], [6.046, 9.647, 9.908], [7.161, 0.9, 11.304], [2.149, 3.437, 10.874], [9.804, 7.11, 10.216], [2.995, 1.467, 9.619], [8.662, 0.233, 9.272], [6.543, 0.423, 20.458], [9.875, 1.475, 15.488], [5.93, 10.02, 15.994], [1.29, 7.242, 23.143], [6.088, 1.209, 18.637], [3.943, 9.242, 17.934], [8.289, 5.877, 24.619], [10.04, 4.577, 24.248], [4.792, 1.993, 23.146], [4.792, 5.874, 24.615], [9.937, 5.516, 20.507], [9.389, 10.18, 19.937], [4.982, 2.903, 19.082], [8.3, 7.867, 18.582], [6.538, 9.826, 24.245], [6.542, 4.581, 24.246], [4.496, 4.495, 20.275], [0.043, 8.779, 20.594], [6.538, 8.354, 22.853], [9.926, 1.47, 17.908], [1.289, 1.992, 23.147], [1.292, 4.663, 20.285], [1.288, 8.682, 24.668], [8.288, 0.624, 24.622], [4.996, 8.182, 19.428], [9.926, 1.618, 19.956], [10.038, 9.828, 24.246], [3.04, 3.103, 22.861], [10.04, 3.104, 22.86], [8.286, 8.683, 24.665], [4.793, 3.434, 24.672], [1.2, 7.074, 21.111], [1.859, 9.51, 19.946], [4.704, 9.77, 20.622], [6.815, 3.977, 19.072], [4.786, 0.624, 24.618], [10.04, 8.353, 22.856], [3.04, 8.355, 22.856], [4.582, 3.166, 17.235], [8.289, 7.242, 23.14], [2.849, 5.755, 20.558], [6.872, 9.2, 19.387], [4.789, 7.242, 23.141], [3.041, 4.577, 24.248], [1.251, 1.634, 20.919], [1.29, 5.873, 24.616], [8.879, 7.468, 20.722], [6.367, 5.425, 20.596], [8.186, 4.893, 21.152], [3.179, 7.012, 19.008], [1.964, 8.34, 17.961], [1.174, 10.104, 17.267], [8.29, 3.434, 24.672], [5.515, 7.597, 14.67], [10.037, 5.825, 22.66], [2.094, 7.663, 16.16], [8.29, 1.991, 23.147], [4.885, 1.785, 20.979], [1.289, 3.431, 24.675], [3.032, 0.576, 22.661], [8.12, 1.698, 20.96], [3.04, 5.826, 22.661], [10.035, 0.575, 22.662], [3.01, 0.54, 20.515], [4.789, 8.682, 24.669], [6.537, 0.576, 22.661], [4.591, 0.521, 17.22], [4.79, 6.964, 21.077], [1.286, 0.623, 24.62], [6.541, 5.826, 22.658], [6.542, 3.104, 22.858], [3.038, 9.829, 24.246], [6.531, 7.279, 12.464], [4.656, 1.065, 13.696], [8.181, 6.146, 14.356], [4.681, 7.889, 12.919], [6.665, 8.552, 15.484], [9.527, 3.577, 19.463], [1.14, 3.176, 16.777], [3.44, 1.411, 18.783], [3.102, 3.354, 15.82], [6.701, 1.707, 13.672], [8.974, 9.488, 17.335], [8.817, 5.78, 18.678], [7.195, 7.677, 16.825], [9.882, 5.784, 14.94], [8.402, 5.34, 11.813], [10.049, 2.868, 16.394], [9.934, 6.355, 16.413], [10.15, 10.467, 16.67], [7.234, 5.876, 12.944], [8.512, 3.608, 17.045], [10.01, 4.07, 14.972], [3.157, 7.543, 13.693], [10.05, 8.475, 12.682], [3.058, 1.145, 12.282], [0.069, 7.87, 18.78], [3.686, 1.116, 15.62]]}, "structure_after_r2SCAN": {"cell_angstrom": [10.5, 10.5, 30.0], "elements": "O O O O O O O O O O Si O O Si O Si O Si Si Si O O Si O Si Si O O O O O O O O O Si Si Si Si O O O O Si Si Si Si O O O O O O Si O Si Si Si O Si Si O O O Si O O O O O O O Hf O O Hf O O O Hf Hf O Hf O Hf Hf Hf Hf O Hf O O Hf O O O Hf Hf Hf O O O O O O O O O O O O Hf Hf O Hf Hf O O O Hf O O Hf O O O O O Hf O O O O O O Hf O O Hf O O O O Hf O Lu O V V O O O Lu O O O O V O V O V V O O O O O O O", "tags": "00000010100110011001011100111000000101111111001101010010101110101011111111121122221111221121212211222221111222121122121111112121212212212211222211111111111111111111111111", "positions_angstrom": [[5.554, 1.892, 6.301], [6.562, 4.452, 5.793], [10.26, 9.547, 7.738], [0.335, 1.472, 8.857], [4.855, 10.169, 7.666], [3.696, 0.195, 5.325], [9.092, 0.45, 13.158], [0.95, 10.071, 5.412], [0.928, 6.633, 14.491], [6.982, 8.707, 7.766], [5.445, 3.518, 6.595], [4.174, 3.167, 13.966], [4.666, 3.0, 11.402], [2.313, 3.588, 6.229], [0.058, 5.784, 8.004], [4.802, 6.589, 9.858], [3.476, 5.162, 12.274], [0.138, 5.9, 6.39], [1.889, 1.726, 8.461], [2.518, 6.759, 14.979], [4.656, 7.613, 8.571], [1.527, 5.986, 10.449], [4.569, 4.022, 12.683], [7.708, 3.661, 9.87], [2.177, 0.62, 5.785], [10.296, 10.442, 9.067], [3.17, 5.366, 15.34], [8.173, 8.87, 14.476], [8.831, 2.772, 12.105], [8.821, 9.131, 5.708], [3.919, 3.954, 6.137], [5.776, 3.847, 8.185], [0.394, 7.495, 6.04], [2.238, 0.575, 7.393], [6.264, 9.827, 5.525], [7.548, 10.179, 10.33], [7.304, 8.705, 6.153], [3.228, 2.158, 11.084], [0.133, 5.836, 9.638], [10.559, 9.731, 15.025], [8.263, 8.93, 11.061], [6.247, 5.857, 9.963], [4.513, 7.433, 11.233], [2.705, 4.965, 10.831], [7.601, 5.665, 6.235], [6.919, 4.729, 8.989], [8.812, 3.93, 11.009], [6.988, 6.758, 19.209], [7.612, 5.646, 7.858], [3.774, 5.36, 9.674], [9.173, 5.46, 5.789], [4.966, 9.504, 12.889], [2.057, 3.175, 7.776], [10.387, 9.056, 6.196], [0.293, 9.578, 10.34], [5.102, 0.3, 6.181], [8.764, 4.144, 18.702], [5.566, 8.991, 8.531], [10.105, 4.394, 10.186], [9.518, 9.544, 13.802], [7.93, 1.488, 12.655], [7.103, 7.134, 5.698], [6.008, 4.723, 13.054], [1.957, 2.213, 5.362], [9.812, 8.489, 11.089], [1.336, 4.87, 5.879], [6.07, 9.63, 9.912], [7.203, 0.864, 11.347], [2.179, 3.439, 10.916], [9.842, 7.115, 10.235], [2.996, 1.482, 9.624], [8.665, 0.222, 9.287], [7.057, 0.404, 20.509], [10.4, 1.668, 15.594], [6.141, 10.237, 15.854], [1.761, 7.3, 23.222], [6.525, 1.227, 18.758], [4.394, 9.384, 18.014], [8.76, 5.934, 24.698], [10.511, 4.635, 24.327], [5.263, 2.051, 23.225], [5.263, 5.932, 24.694], [10.395, 5.524, 20.61], [9.832, 10.245, 20.074], [5.41, 2.899, 19.226], [8.764, 7.752, 18.439], [7.009, 9.884, 24.324], [7.014, 4.638, 24.325], [4.925, 4.556, 20.335], [0.461, 8.768, 20.608], [7.009, 8.411, 22.932], [10.441, 1.469, 18.059], [1.76, 2.049, 23.226], [1.782, 4.733, 20.351], [1.76, 8.74, 24.747], [8.759, 0.682, 24.702], [5.532, 8.248, 19.418], [10.421, 1.629, 20.166], [10.509, 9.886, 24.325], [3.512, 3.161, 22.941], [10.511, 3.161, 22.939], [8.758, 8.741, 24.744], [5.264, 3.491, 24.751], [1.693, 7.152, 21.19], [2.286, 9.57, 20.001], [5.2, 9.794, 20.672], [7.227, 3.968, 19.244], [5.257, 0.682, 24.697], [10.511, 8.411, 22.935], [3.511, 8.412, 22.935], [5.004, 2.982, 17.296], [8.76, 7.299, 23.22], [3.318, 5.853, 20.622], [7.398, 9.193, 19.478], [5.26, 7.3, 23.22], [3.512, 4.635, 24.327], [1.753, 1.68, 21.052], [1.762, 5.93, 24.695], [9.366, 7.454, 20.739], [6.806, 5.474, 20.684], [8.636, 4.911, 21.225], [3.669, 7.082, 19.057], [2.468, 8.438, 18.066], [1.567, 10.109, 17.218], [8.762, 3.492, 24.752], [5.649, 7.727, 14.751], [10.508, 5.882, 22.739], [2.505, 7.701, 16.29], [8.761, 2.049, 23.227], [5.336, 1.833, 21.072], [1.76, 3.489, 24.754], [3.503, 0.633, 22.74], [8.586, 1.75, 21.073], [3.511, 5.884, 22.741], [10.506, 0.633, 22.742], [3.493, 0.537, 20.618], [5.26, 8.74, 24.748], [7.008, 0.634, 22.741], [4.936, 0.716, 17.23], [5.291, 7.04, 21.124], [1.758, 0.681, 24.699], [7.012, 5.884, 22.737], [7.014, 3.162, 22.938], [3.509, 9.887, 24.325], [6.644, 7.273, 12.564], [4.72, 1.058, 13.73], [8.351, 5.994, 14.386], [4.821, 7.903, 12.943], [6.805, 8.686, 15.537], [10.006, 3.55, 19.598], [1.582, 3.301, 17.059], [3.838, 1.48, 18.922], [3.433, 3.398, 15.938], [6.754, 1.764, 13.68], [9.379, 9.588, 17.395], [9.297, 5.698, 18.747], [7.209, 7.964, 17.005], [9.963, 6.046, 15.258], [8.396, 5.327, 11.786], [10.498, 2.824, 16.786], [9.628, 6.956, 16.601], [10.553, 10.505, 16.66], [7.323, 5.836, 13.006], [8.835, 3.416, 17.287], [10.324, 4.486, 15.64], [3.308, 7.54, 13.738], [10.148, 8.519, 12.687], [3.143, 1.138, 12.283], [0.533, 7.909, 18.801], [3.823, 1.171, 15.707]]}, "run_times": ["melt and quench of 2 cells with the learned potential PET-MAD, 64 runs (170 atoms): 2,165 to 5,495 s each on 4 vCPUs (AMD EPYC, Intel Xeon).", "r²SCAN relaxation, 128 runs (170 atoms): 115 to 897 s each on 16 vCPUs (AMD EPYC, Intel Xeon).", "HSE06 single point, 4 runs (170 atoms): 672 to 1,406 s each on 16 vCPUs (AMD EPYC, Intel Xeon)."]}